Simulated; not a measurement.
{"formula": "Pd2AgAu3In3", "space_group": "P-62m", "property": "Mössbauer parameters", "of": {"nucleus": "197Au"}, "method": {"name": "r²SCAN", "program": "dft", "known_error": "Those of linear gold(I) were 11 to 38% too small, and those of square-planar gold(III) up to 1.9 mm/s off, most of all where the measured one is near zero."}, "notes": ["Spin–orbit coupling is left out, which can move the gradients at and beside Au and In. In our tests it moved some heavy elements' by next to nothing, and Bi's in Bi₂Se₃ by over half."], "structure": {"cell": {"a": 7.9, "c": 3.021}, "sites": [["Pd", "2c", "1/3", "2/3", 0], ["Ag", "1b", 0, 0, 0.5], ["Au", "3f", 0.2974, 0, 0], ["In", "3g", 0.6234, 0, 0.5]], "relaxed_in": "r²SCAN", "starting_structure": "a calculated one from the Alexandria database"}, "values": {"sites": {"Au": {"isomer_shift_mm_per_s": null, "quadrupole_splitting_mm_per_s": 0.37, "Vzz_1e21_V_per_m2": 3.4, "asymmetry": 0.35, "Vzz_axis": "along c (towards a neighbouring Au)"}}}, "ground_state": {"method": "r²SCAN", "program": "dft", "energy_above_hull_meV_per_atom": 102, "magnetic_order": "none"}, "notes_on_the_results": {"notes": ["The parameters are for atoms at rest. Velocities are for the γ ray of 77.3 keV. The splitting has the sign of eQVzz, for the ground level's tabulated quadrupole moment Q of +547 mb (Stone, IAEA, INDC(NDS)-0833, 2021).", "At Au the isomer shift comes out as +1.26 mm/s.", "At Au, a coarser mesh of k-points changes the quadrupole splitting by 0.02 mm/s.", "By Löwdin's projections in the DFT code, Au's d orbitals hold 9.72 electrons, and dxy + dx²−y² − (dxz + dyz)/2 − dz² is −0.01, with z along the axis of Vzz. These counts move charge from anions to cations, so they compare only between sites with like neighbours, and to about 0.03 electron. A positive imbalance makes Vzz more positive, but uneven p orbitals, which aren't counted, often outweigh it.", "The isomer shift is against a source in Pt, from the density at the nucleus by a straight line that is fitted to the measured shifts of 12 sites. It misses those by nearly a fifth of their range, so the shift isn't given as a value."]}, "run_times": {"this_property": ["r²SCAN single point with electric field gradients (9 atoms, 3,267 k-points): 2.0 min on 4 vCPUs (Intel Xeon).", "r²SCAN single point with electric field gradients on a coarser k-mesh as a check (9 atoms, 1,344 k-points): 71 s on 4 vCPUs (Intel Xeon).", "r²SCAN single point (9 atoms, 784 k-points): 55 s on 4 vCPUs (Intel Xeon).", "Together these used 17 vCPU-minutes."]}}